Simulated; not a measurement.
{"formula": "VCrC", "space_group": "P2_12_12", "property": "magnetic moments under pressure", "method": {"name": "r²SCAN, from cells of slightly less and more volume with the shape and atoms relaxed, at 0 K", "program": "dft", "known_error": "In our tests of r²SCAN on three strongly magnetic metals, the net moment's fall with pressure was within 12% of the measured one in two of them, but three times too small in YFe₂, and in 29 crystals whose d ln m/d ln V was 1 or more, another meta-GGA found no magnetic order in half, and typically differed by a factor of two in the rest."}, "notes": ["The remaining notes are on the crystal's structure and ground state.", "r²SCAN puts the magnetic metals Cr, Fe and Co too low in energy beside many of their compounds, so one that has been made can seem unstable, most of all where that element is among its competing phases."], "caution": "Some of these results are doubtful; see the notes after them.", "structure": {"cell": {"a": 4.405, "b": 4.938, "c": 5.65}, "sites": [["V", "4c", 0.2324, 0.1768, 0.1405], ["Cr", "4c", 0.2437, 0.6739, 0.3669], ["C", "2a", 0, 0, 0.8712], ["C", "2b", 0, 0.5, 0.6179]], "relaxed_in": "r²SCAN", "starting_structure": "a calculated one from the Materials Project"}, "values": {"log_moment_slope_with_log_volume": 22.4, "hydrostatic_bulk_modulus_GPa": 187}, "ground_state": {"method": "r²SCAN", "program": "dft", "energy_above_hull_meV_per_atom": 128, "magnetic_order": "antiferromagnetic", "kind_of_order_is_decided_in_this_method": false}, "notes_on_the_results": {"notes": ["With 0.5% less and more volume (steps of 0.005 in ln V), and the shape and atoms relaxed, in the same magnetic order, the pressure changes by +0.951 and −0.915 GPa, which is a bulk modulus of 187 GPa. Each 1% of volume changes a by 0.38%, b by 0.36% and c by 0.26%.", "The integral of the spin density's size, which is 0.38 μB per atom, changes by −11.65% when squeezed and by +10.76% when stretched, so d ln m/d ln V is 22.40.", "The usual steps of 2%, with a looser tolerance on the forces, were set aside, since a cell's spin density had fallen by over half, or doubled. That may be the crystal's own response, in which case these results hold only for small changes of volume, or it may be numerical, as where a run ends in a higher electronic state.", "Its elastic constants didn't settle whether the structure is mechanically stable, and these results are for it with its symmetry kept.", "The three cells that give the values were all relaxed in the DFT code. The run times, inputs and messages also cover those of the larger steps.", "The remaining notes are on the crystal's structure and ground state.", "The magnetic order is undecided, since the lowest states are too close to rank with confidence. DFT often gives a metal weak moments that the real one lacks, so this one's may not be real."]}, "run_times": {"this_property": ["r²SCAN relaxation in a fixed cell, 11 runs (24 atoms, 441 k-points, spin-polarised): from 2.6 min (2 steps) to 8.8 min (3 steps) on 16 vCPUs, summing to 61 min.", "r²SCAN relaxation in a fixed cell, 5 runs (24 atoms, 441 k-points, spin-polarised): from 7.0 min to 13 min (both of those: 4 steps) on 16 vCPUs (Intel Xeon), summing to 45 min.", "Together these used 28 vCPU-hours."]}}